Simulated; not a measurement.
{"formula": "SmAuGe", "space_group": "P6_3mc", "property": "surface energy and work function", "of": {"face": "(1 0 -1 2)", "terminations": ["half a plane of Au, with Ge at 0.31 Å and 2 Sm at 0.58 Å beneath it as cut", "half a plane of Au, with Ge at 1.50 Å beneath it as cut"]}, "method": {"name": "r²SCAN on a slab", "program": "our DFT code", "known_error": "In our r²SCAN tests, work functions were 0.2 eV too low on average and up to 0.7 (37 faces of 16 crystals), and five elements' mean surface energies within 21% of measurement; compounds' are untested."}, "notes": ["The surface stress is rough: in our test on one face of a metal, it went from 0.8 to 1.9 N/m with the mesh and the thickness.", "The cut leaves half of one plane on each side, and a face that ends in a whole plane can have very different values.", "The cut breaks 14.5 Sm–Au (3.10 to 3.32 Å), 12.4 Sm–Ge (3.05 to 3.37 Å), 5.2 Au–Ge (2.60 Å) and 4.1 Sm–Sm (3.86 Å) bonds per nm², for the two new faces together.", "The slab's two sides differ, so its energy and stress are their means, and any pair of numbers is in the order of the terminations.", "The slab is bare and stoichiometric. A learned potential (PET-OMat) chose its cut and starting positions, from which r²SCAN relaxed it, with its middle held. A reconstruction may have been missed, and no other thickness was tried.", "The values leave out spin–orbit coupling.", "The remaining notes are on the crystal's structure and ground state.", "Sm is calculated as trivalent, with its 4f electrons held in the core, so their moment and levels are left out. Its PAW file is pslibrary's, regenerated with an added f projector that was set by agreement with VASP.", "The ground state's values with spin–orbit coupling are our DFT code's without it, plus the changes that VASP finds in r²SCAN, since our DFT code can't add it with our PAW files that hold 4f electrons in the core."], "caution": "The crystal's structure or ground state is in some doubt; see the notes after the results.", "structure": {"cell": {"a": 4.435, "c": 7.713}, "sites": [["Sm", "2a", 0, 0, 0], ["Au", "2b", "1/3", "2/3", 0.2269], ["Ge", "2b", "1/3", "2/3", 0.7843]], "relaxed_in": "r²SCAN", "starting_structure": "a calculated one from the Materials Project", "slab": {"atoms": 60, "thickness_A": 13.6, "surface_cell": {"a": 8.87, "b": 10.89, "gamma": 90.0}}}, "values": {"mean_surface_energy_J_per_m2": 1.16, "work_function_eV": [3.37, 4.16], "mean_tensile_surface_stress_averaged_over_directions_N_per_m": 0.6, "outer_atoms_move_out_from_slab_middle_A": [{"Au": -0.35}, {"Au": -0.84}]}, "ground_state": {"method": "r²SCAN", "program": "our DFT code", "energy_above_hull_meV_per_atom": 0, "magnetic_order_without_4f_moments": "none"}, "notes_on_the_results": {"notes": ["Relaxing forms new Au–Ge bonds of 2.60 Å in place of severed ones.", "Another cut of this face gives 1.1 J/m², as the mean of its two sides.", "The remaining notes are on the crystal's structure and ground state.", "Learned potentials relaxed some other structures of this formula and put them higher, and DFT didn't calculate them, so one may still be lower."]}, "run_times": {"this_property": ["The learned potential PET-OMat, first guess at the structure, which DFT may not use (6 atoms): 10 s on 4 vCPUs (AMD EPYC).", "The learned potential PET-OMat, screening and relaxations of candidate slabs, 3 runs (at most 112 atoms): from 32 s (1 face) to 6.6 min (13 faces) on 16 vCPUs (AMD EPYC), summing to 8.1 min.", "Our DFT code, r²SCAN relaxation in a fixed cell, 5 runs (cell with vacuum): from 15 s (12 atoms, 81 k-points, 4 steps) to 6.5 min (60 atoms, 20 k-points, 7 steps) on 16 vCPUs, summing to 11 min.", "Our DFT code, r²SCAN single point, 6 runs: from 28 s (12 atoms, 936 k-points) to 4.0 min (60 atoms, 35 k-points, cell with vacuum) on 16 vCPUs (AMD EPYC), summing to 9.3 min.", "Our DFT code, r²SCAN single point, 4 runs: from 21 s (6 atoms, 1,521 k-points) to 2.3 min (6 atoms, 1,560 k-points) on 4 vCPUs (AMD EPYC), summing to 5.2 min.", "Together these used 7.8 vCPU-hours.", "These runs were for 5 cuts of its faces together."]}}